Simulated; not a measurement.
{"formula": "Sn2BiSb2", "space_group": "R-3m", "property": "plasma frequency and Fermi velocity", "method": {"name": "r²SCAN+rVV10", "program": "The DFT code and BoltzTraP2 26.3.1", "known_error": "In our tests on 28 metals, its plasma frequencies missed the measured ones by 13% in the median and were mostly too high, most of all in the magnets Fe and FeSn, at 1.7 and 2.6 times the measured."}, "notes": ["BoltzTraP2 interpolated the bands from 1008 irreducible k-points. The sums over the Fermi surface are at 300 K, without spin–orbit coupling. The plasma frequency is Drude's, unscreened. All electrons are taken to have one mean free path λ, which isn't calculated. Correlations that make electrons heavier are left out."], "structure": {"cell": {"a": 4.332, "c": 27.386}, "sites": [["Sn", "6c", 0, 0, 0.2009], ["Bi", "3a", 0, 0, 0], ["Sb", "6c", 0, 0, 0.4044]], "relaxed_in": "r²SCAN+rVV10", "starting_structure": "a calculated one from the Alexandria database"}, "values": {"plasma_frequency_eV": 7.91, "rms_fermi_velocity_1e5_m_per_s": 12.7, "resistivity_times_mean_free_path_1e-16_ohm_m2": 10.6, "lowest_plasma_frequency_eV": 7.57, "highest_plasma_frequency_eV": 8.56, "resistivity_times_mean_free_path_along_best_axis_1e-16_ohm_m2": 9.4, "resistivity_times_mean_free_path_along_worst_axis_1e-16_ohm_m2": 11.3}, "ground_state": {"method": "r²SCAN+rVV10", "program": "dft", "energy_above_hull_meV_per_atom": 44, "magnetic_order": "none"}, "notes_on_the_results": {"notes": ["The plasma frequency is 7.57 eV in the ab plane and 8.56 along c, with a root mean square of 7.91. On their own k-mesh, these sums have 0.44 states per eV and atom at the Fermi level.", "The resistivity times λ is 11.3 × 10⁻¹⁶ Ω m² in the ab plane and 9.40 along c, with a harmonic mean of 10.6."]}, "run_times": {"this_property": ["r²SCAN+rVV10 single point with band energies, 2 runs (5 atoms, 392 k-points): 15 s (bands at 66 k-points) and 19 s (bands at 144 k-points) on 4 vCPUs (AMD EPYC).", "r²SCAN+rVV10 single point with band energies, 5 runs (5 atoms, 392 k-points): from 7 s to 12 s (both of those: bands at 320 k-points) on 16 vCPUs (AMD EPYC), summing to 52 s.", "BoltzTraP2, band interpolation and Boltzmann transport, 4 runs (5 atoms, 5 bands): from 10 s (144 irreducible k-points) to 12 s (66 irreducible k-points) on 4 vCPUs (AMD EPYC), summing to 44 s.", "Together these used 19 vCPU-minutes."]}}